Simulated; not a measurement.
{"formula": "CaCoF5", "space_group": "C2/c", "property": "electronic permittivity and Born charges", "method": {"name": "HSE06 perturbation theory, with the ions held, on the structure from r²SCAN+U (U = 2.3 eV on Co), in its magnetic order and averaged over that order's domains", "program": "dft", "known_error": "In our tests of HSE06 on 15 magnetic insulators, beside four in which it gave no value or didn't finish, the electronic permittivity was typically 6% from the measured one, and no crystal's mean error was much over 10%, except in two compounds of Eu, whose values were 20 and 51% too high."}, "notes": ["The indices and the reflectance, at normal incidence, hold well below the gap and above the vibrations, and the polarisability is by Clausius and Mossotti's relation. A single permittivity is a mean over directions, and the single index and the reflectance follow from the mean electronic permittivity. The principal indices are listed lowest first, and the birefringence is their spread.", "Tensors have x along a and y in the plane of a and b, and a Born tensor is that of the atom at its site's listed position, with a row for each direction of the field. An element's sites are numbered in the structure's order.", "The structure's stability wasn't tested in HSE06.", "The remaining notes are on the crystal's structure and ground state.", "In our tests on five chlorides and bromides, the gap in r²SCAN with a U was up to 1.5 eV too narrow. We have tested no fluoride, whose gap may be several eV too narrow.", "r²SCAN+U can choose the wrong magnetic order, or give one to a crystal that really has none."], "structure": {"cell": {"a": 8.965, "b": 6.466, "c": 7.583, "beta": 115.08}, "sites": [["Ca", "4e", 0, 0.4538, 0.25], ["Co", "4a", 0, 0, 0], ["F", "4e", 0, 0.0823, 0.25], ["F", "8f", 0.0125, 0.2984, 0.9704], ["F", "8f", 0.2244, 0.0206, 0.6161]], "relaxed_in": "r²SCAN+U (U = 2.3 eV on Co)", "starting_structure": "a calculated one from the Materials Project"}, "values": {"electronic_permittivity": 2.26, "refractive_index": 1.5, "principal_refractive_indices": [1.482, 1.487, 1.541], "birefringence": 0.059, "reflectance_below_the_gap": 0.04, "electronic_polarisability_Å3_per_formula_unit": 7.03, "electronic_permittivity_tensor": [[2.34, 0, 0.07], [0, 2.21, 0], [0.07, 0, 2.23]], "born_charges_e": [{"site": "Ca", "mean": 2.55, "tensor": [[2.68, 0, 0.13], [0, 2.53, 0], [0.15, 0, 2.43]]}, {"site": "Co", "mean": 3.28, "tensor": [[3.51, -0.21, 0.19], [-0.1, 3.09, 0.1], [0.17, 0.25, 3.25]]}, {"site": "F1", "mean": -1.16, "tensor": [[-0.82, 0, 0.58], [0, -0.87, 0], [0.58, 0, -1.79]]}, {"site": "F2", "mean": -1.16, "tensor": [[-0.76, -0.11, 0.16], [-0.08, -1.72, 0.14], [0.16, 0.16, -1.0]]}, {"site": "F3", "mean": -1.18, "tensor": [[-1.93, -0.14, -0.6], [-0.08, -0.66, -0.03], [-0.6, -0.03, -0.94]]}]}, "ground_state": {"method": "r²SCAN+U", "program": "dft", "energy_above_hull_meV_per_atom": 0, "magnetic_order": "antiferromagnetic"}, "run_times": {"this_property": ["HSE06 single point (28 atoms, 18 k-points, spin-polarised): 6.6 min on 16 vCPUs (AMD EPYC).", "HSE06 DFPT permittivity and Born charges with their ground state (28 atoms, 18 k-points, further k-points of its own for the field's response, spin-polarised): 12 min on 32 vCPUs (Intel Xeon).", "Together these used 8.2 vCPU-hours."]}}